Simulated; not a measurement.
{"formula": "Ti3Se4", "space_group": "C2/m", "property": "dilute substitutional solute", "of": {"solute": "Mn"}, "method": {"name": "r²SCAN supercell, relaxed in a fixed cell and corrected for its strain", "program": "dft", "known_error": "In pure non-magnetic metals, plain r²SCAN missed 22 measured heats of solution by 0.13 eV on average and up to 0.5, 32 changes of volume by 0.6 Å³ and up to 3.8, with transition metals' the worst, and 18 bindings with a vacancy by 0.07 eV and up to 0.2, and all three heats at saturation were 0.3 to 0.7 eV too high; no compound was checked; no magnet was checked in this functional."}, "notes": ["One atom of Mn took the place of one of Ti or Se in an antiferromagnetic supercell of 70 atoms that repeats every 11.4 Å, and the atoms were relaxed in the fixed cell. Each of four unlike sites was calculated.", "An element's sites are numbered in the order in which the structure lists them.", "The remaining notes are on the crystal's structure and ground state.", "A real form can lie above another if it is made at high pressure or temperature. DFT can also misrank two forms, as r²SCAN puts rutile above anatase, and hcp Co above bcc.", "Without a U, r²SCAN can turn an insulating sulfide or selenide with moments into a metal, as r²SCAN did GaV₄S₈ in our tests, though most such metals had no gap in HSE06 either.", "r²SCAN can give a metal moments that are too large, or that the real one lacks, and can choose the wrong order."], "caution": "The crystal's structure or ground state is in some doubt; see the notes after the results.", "values": {"replaces": "Ti", "site": ["Ti", "2a", 0, 0, 0], "heat_of_solution_from_its_element_eV": -0.62, "chemical_potential_of_the_replaced_atom_for_that_heat_from_its_element_eV": -1.29, "heat_of_solution_at_saturation_eV": -0.07, "change_of_volume_Å3_per_solute_atom": 1.8, "solute_moment_μB": 4.2}, "structure": {"cell": {"a": 13.638, "b": 3.614, "c": 6.459, "beta": 117.57}, "sites": [["Ti", "2a", 0, 0, 0], ["Ti", "4i", 0.2523, 0, 0.2944], ["Se", "4i", 0.1133, 0, 0.4523], ["Se", "4i", 0.3656, 0, 0.0292]], "relaxed_in": "r²SCAN", "starting_structure": "a calculated one from the Materials Project"}, "ground_state": {"method": "r²SCAN", "program": "dft", "energy_above_hull_meV_per_atom": 10, "magnetic_order": "antiferromagnetic", "kind_of_order_is_decided_in_this_method": false}, "notes_on_the_results": {"notes": ["Its heat of solution on Ti1 is −0.62 eV, counted from antiferromagnetic δ-Mn (space group Im-3m, lower in r²SCAN than its usual form), so dissolving it gives off heat. That is for the growth of the host that favours the solute most, with a chemical potential, counted from the element at 0 K, of −1.29 eV for Ti, in equilibrium with solid Ti₂Se₃ from OQMD. The heat would be −0.12 eV on Ti2, 1.92 eV on Se1 and 2.12 eV on Se2, in the growth that favours each. So those differences needn't be site preferences. The Mn prefers the site of Ti1 to that of Se1 by 2.95 eV where the host is grown poorest in Ti, and the site of Ti1 to that of Se1 by 2.00 eV where it is poorest in Se. At saturation the heat on Ti1 is −0.07 eV, with chemical potentials, counted from the elements at 0 K, of −0.26 eV for Mn and −1.01 eV for Ti, in equilibrium with solid MnTi₂Se₄ (structure by analogy). That heat depends on how stable solid MnTi₂Se₄ really is, for which only a predicted structure was used. With little or no cost even then, it may dissolve far beyond the dilute limit, or form a compound that isn't listed.", "With the Mn on Ti1, relaxing moves the nearest atoms: 6 Se by 0.02 Å outwards; 2 Ti by 0.01 Å outwards. The Mn stays on the site, and as nearest neighbours has 6 Se at 2.61 to 2.66 Å and 2 Ti at 3.07 Å. By the cell's stress and the host's bulk modulus, each atom of Mn would swell the crystal by 1.8 Å³, or 9% of a mean atom's volume. The Mn has a moment of 4.19 μB. A real solute's may fluctuate or be screened, which this calculation can't show, and its size and heat depend on it. The cell has a net moment of 3.60 μB, along the solute's.", "On Ti2 the Mn would change the volume by +1.6 Å³, has a moment of 4.18 μB, and has 6 Se at 2.57 to 2.71 Å. On Se1 it would change the volume by −3.7 Å³, ends 0.68 Å off the site, has a moment of 4.04 μB, and has 1 Se at 2.69 Å and 4 Ti at 2.72 to 2.97 Å. On Se2 it would change the volume by −1.8 Å³, ends 1.21 Å off the site, has a moment of 4.16 μB, and has 4 Se at 2.78 to 2.98 Å and 3 Ti at 2.79 to 2.92 Å.", "No site between the atoms was calculated. Each cell was relaxed again after the Mn had been pushed 0.3 Å off its place, so that no symmetry could hold it. That gained no more than 0.02 eV. A lower form may still have been missed. Zero-point motion and the entropy of vibrations are left out.", "The remaining notes are on the crystal's structure and ground state.", "The crystal lies 10 meV per atom above another structure of this formula, one from the Materials Project in space group P6_3/m.", "The magnetic order is undecided, since the lowest states are too close to rank with confidence."]}, "run_times": {"this_property": ["Choice of a supercell: 2 s on 16 vCPUs (AMD EPYC).", "r²SCAN single point (14 atoms, 625 k-points, spin-polarised): 43 s on 16 vCPUs (AMD EPYC).", "r²SCAN single point, 16 runs (spin-polarised): from 35 s (14 atoms, 625 k-points) to 20 min (70 atoms, 5×5×5 k-mesh) on 16 vCPUs (AMD EPYC), summing to 1.9 h.", "r²SCAN single point (70 atoms, 5×5×5 k-mesh, spin-polarised): 7.4 min on 32 vCPUs (AMD EPYC).", "r²SCAN relaxation in a fixed cell, 13 runs (70 atoms, 18 k-points, spin-polarised): from 95 s (5 steps) to 18 min (15 steps) on 16 vCPUs (AMD EPYC), summing to 92 min.", "Together these used 59 vCPU-hours.", "Its runs, timed or not, include those on the perfect crystal, but not any shared ones behind its elements' energies and its competing phases."]}}